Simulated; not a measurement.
{"material": "amorphous SiO₂/largely crystalline HfO₂ with an oxide layer of 50% Ba and 50% Nb", "family": "dipole layers between amorphous silica and largely crystalline hafnia", "design": {"dopant": "Ba", "codopant": "Nb", "share": 50}, "added_cations_1e14_per_cm2": {"Ba": 3.63, "Nb": 3.63}, "method": "Learned potentials made this structure. NEP89 quenched the two films, and PET-MAD relaxed them, and then, with every mass set to 25 u, melted the middle of the stack at 5000 K, held it at 3200 K for 4.5 ps, cooled it to 1400 K in 9 ps and then to 100 K, and relaxed it. r²SCAN at 500 eV (PAW, Γ point, dipole correction) then relaxed it for up to 12 steps, towards 0.12 eV/Å. Atoms tagged 0 stayed where the potentials put them, and those tagged 2 moved as one body. The undoped stacks' and crystalline oxides' values were calculated beforehand in the DFT code, with the same PAW files. A threshold shift is the vacuum step of a blank, which is the same stack with a layer of HfO₂, less this stack's.", "check_against_measurements": "This method missed its check: for six elements, differences between mean shifts were 0.32 V off, where 0.25 was allowed and predicting no change gives 0.44. That supports a large change's direction, and not its size. The other quantities are unchecked. No measured shift was compared for Ba. No measured shift was compared for Nb.", "limits": "There is no silicon channel, gate metal or fixed charge, and the layer was put at the interface by hand. The potentials have no explicit long-range electrostatics. PET-MAD's energies favour large dipoles more than r²SCAN's do, so it probably exaggerates differences between layers. The slab's free faces can set its gap. The melt's height is fixed by an assumed volume for each oxide, which the added thickness mostly repeats.", "note": "This is one small glass. Its step scatters from glass to glass by 0.6 to 1.2 V, depending on the layer, so only the mean of many is a prediction. A state's shares are as the DFT code divides it among the atoms, and another division would give other shares.", "zero_of_the_shifts": "The blank only adds HfO₂ to HfO₂, which should shift nothing, yet its vacuum step lies 0.26 ± 0.05 V from that of the stack with no layer, for an unknown cause. So the zero of these shifts is unsure by about that much, and those from the blank were mostly more negative than the measured ones.", "threshold_shift_of_all_cells_V": {"mean": -0.804, "standard_error": 0.074, "cells": 128, "mean_from_the_stack_with_no_layer": -0.539}, "r2SCAN": {"vacuum_step_hafnia_less_silica_eV": -0.867, "slab_gap_eV": 3.801, "highest_filled_state_shares": {"O": 0.96, "Si": 0.0, "Hf": 0.02, "Nb": 0.01, "Ba": 0.01}, "lowest_empty_state_shares": {"O": 0.34, "Si": 0.0, "Hf": 0.04, "Nb": 0.61, "Ba": 0.01}, "threshold_shift_V": -0.548, "largest_force_left_eV_per_angstrom": 0.068, "dopants": {"Ba": {"effective_coordination_number": 5.11, "oxygen_bond_angstrom": 2.706, "share_of_its_oxygens_on_Si": 0.2, "share_of_its_oxygens_on_Hf": 0.53}, "Nb": {"effective_coordination_number": 4.47, "oxygen_bond_angstrom": 1.902, "share_of_its_oxygens_on_Si": 0.24, "share_of_its_oxygens_on_Hf": 0.47}}, "Si_O_Si_bridges": 45, "oxygens_on_one_Si": 6, "O_O_bonds": 0}, "structure_from_the_learned_potentials": {"cell_angstrom": [10.5, 10.5, 30.0], "elements": "O O O O O Si Si O Si Si Si O Si Si O O O Si O Si Si O O Si Si Si O O O O O Si O O O O O O O O Si O O O Si O O O O O O O O Si O O O Si Si O Si Si Si O Si O Si O O O O O Hf O O O Hf O Hf O O O O O O O Hf O O O Hf Hf O O O O Hf O O O O O O Hf Hf O Hf O Hf O O Hf O O Hf Hf O O Hf O Hf O Hf O Hf O Hf O O Hf O Hf O O Hf O O O O O O O Hf Hf Nb O O O Ba O O O O Nb O O O Ba Nb Ba Nb Ba O O O O", "tags": "1010110000001111001011010011000100110011101000010101110010110100101101102112222212121122122122212121111111122221112221122112111222121212212112111111111111111111111111", "positions_angstrom": [[9.759, 7.338, 10.571], [6.463, 9.793, 5.382], [8.359, 6.01, 12.34], [7.145, 3.904, 5.763], [6.058, 4.728, 12.305], [9.374, 0.757, 9.149], [5.062, 9.721, 6.22], [4.737, 3.018, 6.306], [2.286, 0.317, 6.3], [1.471, 7.931, 7.569], [6.609, 5.971, 8.655], [3.157, 4.156, 8.036], [2.051, 5.33, 12.058], [9.606, 5.901, 11.332], [1.284, 8.159, 9.151], [6.51, 4.305, 15.172], [5.326, 6.929, 8.281], [5.747, 4.28, 6.498], [1.145, 8.805, 11.659], [3.699, 2.698, 7.496], [0.273, 8.574, 10.319], [4.017, 0.26, 10.482], [3.79, 0.089, 5.664], [3.404, 2.642, 12.942], [8.681, 3.822, 6.331], [6.807, 9.943, 8.649], [9.974, 9.991, 10.015], [3.816, 8.446, 11.316], [4.597, 8.189, 6.11], [6.177, 4.528, 8.049], [0.676, 4.201, 8.675], [3.814, 1.818, 10.17], [8.748, 3.639, 7.951], [8.982, 10.395, 5.443], [2.586, 6.721, 12.713], [6.762, 6.094, 10.239], [1.889, 9.407, 7.011], [8.011, 6.479, 7.934], [9.765, 2.161, 9.886], [7.744, 0.67, 9.188], [2.152, 4.043, 9.318], [4.516, 2.015, 8.715], [7.59, 2.254, 13.317], [9.978, 0.842, 7.659], [9.97, 1.032, 6.043], [5.452, 10.163, 7.759], [8.366, 7.775, 5.62], [4.289, 2.545, 11.54], [2.732, 6.909, 7.316], [2.328, 2.522, 9.946], [0.962, 0.732, 5.436], [2.651, 9.141, 13.735], [4.59, 2.612, 14.047], [2.566, 8.346, 12.359], [9.45, 2.54, 5.684], [2.49, 1.681, 7.173], [6.117, 7.33, 12.582], [7.912, 9.303, 5.961], [4.963, 9.57, 11.065], [6.171, 9.245, 9.986], [9.066, 6.73, 6.675], [6.804, 6.083, 11.855], [4.341, 6.862, 6.971], [4.889, 5.607, 6.066], [6.484, 8.725, 13.425], [9.337, 5.275, 5.993], [9.735, 3.664, 9.212], [5.712, 9.872, 12.478], [0.046, 7.358, 7.005], [2.446, 5.14, 10.474], [9.222, 4.712, 10.302], [7.828, 9.237, 7.595], [9.63, 9.449, 23.078], [9.153, 0.716, 18.753], [0.054, 9.715, 17.288], [0.243, 0.699, 22.799], [6.961, 7.699, 24.169], [5.81, 2.449, 24.608], [4.37, 2.447, 23.089], [3.002, 9.441, 24.551], [9.185, 9.538, 20.833], [0.558, 5.95, 24.614], [0.858, 5.243, 17.209], [5.81, 5.952, 24.608], [3.047, 9.677, 16.181], [8.664, 2.691, 16.42], [6.962, 4.2, 24.174], [3.001, 5.944, 24.562], [4.14, 7.508, 18.686], [0.243, 4.198, 22.802], [9.627, 2.45, 23.081], [5.834, 6.454, 19.028], [2.965, 0.698, 22.603], [5.49, 4.197, 22.792], [3.002, 2.44, 24.567], [3.883, 2.419, 20.955], [9.629, 5.95, 23.077], [4.284, 5.912, 20.882], [0.558, 2.447, 24.618], [2.455, 1.4, 13.303], [3.68, 3.724, 18.709], [5.834, 8.579, 14.905], [6.276, 6.066, 17.148], [3.016, 0.448, 20.471], [5.411, 2.442, 19.237], [3.817, 1.069, 18.725], [0.2, 5.487, 19.081], [5.492, 7.696, 22.783], [4.373, 5.945, 23.088], [2.968, 7.685, 22.603], [8.249, 2.453, 24.546], [8.455, 7.561, 20.418], [0.442, 2.416, 17.176], [1.822, 6.142, 20.177], [1.71, 7.695, 24.188], [1.708, 4.194, 24.194], [8.218, 4.199, 22.589], [0.35, 0.528, 15.154], [7.954, 4.248, 20.504], [8.218, 0.703, 22.589], [6.959, 0.7, 24.172], [1.36, 0.962, 19.396], [0.111, 9.703, 19.22], [8.249, 9.45, 24.539], [2.917, 4.352, 20.468], [6.086, 2.515, 17.36], [8.025, 0.976, 20.474], [2.966, 4.187, 22.61], [0.559, 9.447, 24.615], [4.375, 9.446, 23.08], [6.33, 4.37, 19.083], [1.71, 0.695, 24.19], [7.042, 6.115, 20.706], [0.246, 7.7, 22.794], [7.235, 4.194, 17.102], [5.81, 9.449, 24.602], [8.25, 5.953, 24.541], [9.266, 2.529, 20.968], [8.22, 7.697, 22.586], [4.225, 9.405, 20.972], [6.762, 2.609, 20.799], [5.488, 0.699, 22.787], [2.204, 2.357, 18.098], [3.157, 7.669, 20.4], [9.537, 0.877, 16.81], [6.402, 0.619, 19.394], [1.792, 9.159, 20.224], [1.246, 3.73, 19.566], [8.288, 7.777, 16.168], [2.666, 4.098, 12.895], [10.03, 7.594, 19.074], [8.784, 5.287, 16.095], [8.058, 8.958, 13.514], [10.211, 4.034, 16.138], [9.54, 5.803, 20.938], [2.758, 1.78, 16.17], [0.44, 5.463, 12.108], [5.564, 10.494, 16.92], [6.273, 3.405, 13.649], [3.758, 7.309, 15.607], [2.23, 0.378, 15.055], [9.349, 0.516, 12.992], [0.291, 3.796, 14.525], [8.127, 0.044, 16.072], [7.172, 7.976, 18.955], [8.888, 4.52, 18.687]]}, "structure_after_r2SCAN": {"cell_angstrom": [10.5, 10.5, 30.0], "elements": "O O O O O Si Si O Si Si Si O Si Si O O O Si O Si Si O O Si Si Si O O O O O Si O O O O O O O O Si O O O Si O O O O O O O O Si O O O Si Si O Si Si Si O Si O Si O O O O O Hf O O O Hf O Hf O O O O O O O Hf O O O Hf Hf O O O O Hf O O O O O O Hf Hf O Hf O Hf O O Hf O O Hf Hf O O Hf O Hf O Hf O Hf O Hf O O Hf O Hf O O Hf O O O O O O O Hf Hf Nb O O O Ba O O O O Nb O O O Ba Nb Ba Nb Ba O O O O", "tags": "1010110000001111001011010011000100110011101000010101110010110100101101102112222212121122122122212121111111122221112221122112111222121212212112111111111111111111111111", "positions_angstrom": [[9.774, 7.359, 10.573], [6.463, 9.793, 5.382], [8.378, 6.018, 12.33], [7.145, 3.904, 5.763], [5.983, 4.916, 12.265], [9.377, 0.761, 9.15], [5.062, 9.721, 6.22], [4.737, 3.018, 6.306], [2.286, 0.317, 6.3], [1.471, 7.931, 7.569], [6.609, 5.971, 8.655], [3.157, 4.156, 8.036], [2.083, 5.353, 12.019], [9.621, 5.912, 11.313], [1.289, 8.168, 9.146], [6.846, 4.509, 15.001], [5.326, 6.929, 8.281], [5.747, 4.28, 6.498], [1.193, 8.829, 11.646], [3.699, 2.698, 7.496], [0.295, 8.589, 10.328], [4.01, 0.293, 10.501], [3.79, 0.089, 5.664], [3.584, 2.725, 12.901], [8.681, 3.822, 6.331], [6.807, 9.943, 8.649], [9.994, 10.003, 10.007], [3.871, 8.468, 11.327], [4.597, 8.189, 6.11], [6.177, 4.528, 8.049], [0.676, 4.201, 8.675], [3.85, 1.852, 10.183], [8.748, 3.639, 7.951], [8.982, 10.395, 5.443], [2.603, 6.739, 12.677], [6.811, 6.177, 10.216], [1.889, 9.407, 7.011], [8.011, 6.479, 7.934], [9.775, 2.167, 9.885], [7.749, 0.68, 9.165], [2.159, 4.06, 9.32], [4.516, 2.015, 8.715], [7.705, 2.425, 13.061], [9.978, 0.842, 7.659], [9.97, 1.032, 6.043], [5.452, 10.163, 7.759], [8.366, 7.775, 5.62], [4.44, 2.613, 11.483], [2.732, 6.909, 7.316], [2.36, 2.559, 9.986], [0.962, 0.732, 5.436], [2.708, 9.168, 13.719], [4.754, 2.835, 14.018], [2.612, 8.359, 12.354], [9.45, 2.54, 5.684], [2.49, 1.681, 7.173], [6.243, 7.51, 12.53], [7.912, 9.303, 5.961], [4.982, 9.622, 11.078], [6.178, 9.271, 9.991], [9.066, 6.73, 6.675], [6.834, 6.208, 11.829], [4.341, 6.862, 6.971], [4.889, 5.607, 6.066], [6.632, 8.902, 13.358], [9.337, 5.275, 5.993], [9.735, 3.671, 9.212], [5.741, 10.002, 12.464], [0.046, 7.358, 7.005], [2.461, 5.2, 10.423], [9.208, 4.726, 10.284], [7.828, 9.237, 7.595], [10.05, 9.716, 22.894], [9.548, 0.985, 18.584], [0.332, 9.923, 17.114], [0.662, 0.966, 22.614], [7.381, 7.966, 23.985], [6.23, 2.716, 24.424], [4.79, 2.714, 22.904], [3.422, 9.708, 24.366], [9.588, 9.795, 20.65], [0.977, 6.216, 24.43], [1.253, 5.552, 17.044], [6.23, 6.219, 24.424], [3.311, 9.755, 16.133], [9.015, 2.979, 16.278], [7.382, 4.467, 23.99], [3.42, 6.211, 24.378], [4.531, 7.758, 18.507], [0.663, 4.464, 22.617], [10.047, 2.716, 22.897], [6.221, 6.697, 18.898], [3.384, 0.964, 22.419], [5.91, 4.464, 22.608], [3.421, 2.706, 24.383], [4.295, 2.691, 20.771], [10.048, 6.216, 22.893], [4.707, 6.183, 20.689], [0.978, 2.713, 24.434], [2.744, 1.407, 13.242], [4.057, 3.985, 18.51], [6.081, 8.755, 14.87], [6.564, 6.302, 16.993], [3.399, 0.707, 20.292], [5.812, 2.691, 19.07], [4.208, 1.335, 18.57], [0.605, 5.767, 18.929], [5.911, 7.962, 22.599], [4.793, 6.212, 22.904], [3.387, 7.952, 22.418], [8.669, 2.72, 24.362], [8.858, 7.814, 20.241], [0.799, 2.698, 17.003], [2.241, 6.414, 19.991], [2.13, 7.961, 24.003], [2.128, 4.461, 24.01], [8.638, 4.466, 22.405], [0.608, 0.75, 15.033], [8.372, 4.494, 20.326], [8.637, 0.97, 22.405], [7.378, 0.967, 23.987], [1.745, 1.213, 19.195], [0.488, 9.958, 19.029], [8.669, 9.717, 24.355], [3.322, 4.613, 20.276], [6.422, 2.782, 17.174], [8.431, 1.238, 20.299], [3.385, 4.454, 22.426], [0.979, 9.714, 24.431], [4.794, 9.712, 22.896], [6.734, 4.619, 18.924], [2.13, 0.962, 24.005], [7.461, 6.362, 20.55], [0.666, 7.967, 22.609], [7.573, 4.454, 16.924], [6.23, 9.716, 24.417], [8.67, 6.22, 24.357], [9.68, 2.791, 20.775], [8.64, 7.964, 22.402], [4.624, 9.679, 20.786], [7.172, 2.863, 20.629], [5.908, 0.966, 22.602], [2.568, 2.596, 17.916], [3.552, 7.944, 20.225], [9.87, 1.163, 16.636], [6.813, 0.884, 19.196], [2.198, 9.418, 20.004], [1.645, 4.002, 19.404], [8.59, 8.069, 16.041], [2.74, 4.108, 12.788], [10.436, 7.846, 18.914], [9.108, 5.581, 15.938], [8.202, 9.178, 13.35], [10.55, 4.345, 16.022], [9.957, 6.06, 20.762], [3.07, 1.848, 16.043], [0.469, 5.457, 12.045], [5.849, 10.748, 16.738], [6.434, 3.58, 13.535], [4.081, 7.344, 15.721], [2.483, 0.412, 14.985], [9.531, 0.729, 12.93], [0.626, 4.107, 14.415], [8.446, 0.375, 15.87], [7.568, 8.208, 18.778], [9.306, 4.79, 18.508]]}, "run_times": ["melt and quench of 2 cells with the learned potential PET-MAD, 64 runs (166 atoms): 2,887 to 5,037 s each on 4 vCPUs (AMD EPYC, Intel Xeon).", "r²SCAN relaxation, 128 runs (166 atoms): 111 to 1,310 s each on 16 vCPUs (AMD EPYC, Intel Xeon).", "HSE06 single point, 4 runs (166 atoms): 377 to 458 s each on 16 vCPUs (AMD EPYC)."]}